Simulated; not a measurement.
{"what": "The least recoil energy that knocks H off a surface, as in sputtering and in the ion step of plasma atomic layer etching", "surface": "amorphous SiO₂ with 1.4 free OH per nm²", "kick": "It's given to the H atom, along the outward normal.", "series": "Other records change the material, its ending, the modifier, its coverage, the kicked atoms or the angle.", "method": "Born–Oppenheimer molecular dynamics in plane-wave PAW DFT, with r²SCAN in VASP, a cutoff of 400 eV and no dipole correction. It has Γ alone, Gaussian smearing of 0.08 eV, whose free energy it follows, and the PAW files H, O and Si.", "search": "The kicked atoms are given one common velocity, and the rest start still, at 0 K. Velocity Verlet moves them on VASP's forces, with no thermostat and a time step that keeps each move under about 0.1 Å. As bonds stretch, the electrons are solved again from spin-polarised starts, and a lower state is taken. A trial near the threshold then goes back to about where that state became the lower. The energy that it still gains is added to the outward motion of the kicked atoms and their ligands. A trial ends once the leading atom has turned back, or has come clear, with whatever it carries, by 2.5 Å more than the covalent radii's sum and at least 4 Å, or by 0.8 Å less once it's over the whole slab and pulled by under 0.2 eV/Å. One that does neither in 1.6 ps or 700 steps, or that nears the slab's next image, counts as not leaving. One that is clear counts as leaving if it has energy to spare. That is its kinetic energy along the normal, less the binding that remains and the numerical drift of the total energy, of which a hot molecule, or one with atoms that weren't kicked, is charged only its rise's share. The binding comes from the slab and the fragment calculated apart, each neutral and as it stands. Kicks are tried until one that takes it off and one that doesn't lie within 6%. That assumes that a stronger kick never does less, which can fail where the atom runs into others or can take them with it. Where that seemed likely, a weaker kick was tried too.", "limits": "This is one site and one direction, and counts only the first flight. What leaves is taken to be neutral, and the electrons stay in their lowest state that was found. Their total spin is free to change, which a real flight may be too quick for, and would then cost more. There are no vibrations, which would spread the threshold, and no spin–orbit coupling, which would lower it for a heavy open-shell atom. It isn't the ion energy at which sputtering begins, since an ion passes on only part of its energy, and that has to be turned outwards.", "check_against_measurements": "Three thresholds in r²SCAN were checked against electron-beam damage. A threshold's largest part is the energy to free an atom, which was checked by 24 elements' cohesive energies, without zero-point or spin–orbit terms. In r²SCAN those are a mean of 0.36 eV (6%) off, and the differences between elements 0.51 eV (25%), of which 94% have the right sign. The three thresholds meet the marks that were set beforehand, and those differences miss theirs, of 20%. Neither check has a surface of this sort, so it's unchecked.", "slab": "H₈O₅₈Si₂₉, over 145 Å². The slab was cut from a glass that the learned potential PET-MAD-S 1.6 quenched from the melt, and that r²SCAN+rVV10 relaxed to zero stress. Its lower part is held, and the cut bonds there are capped with H or OH. That potential chose which silanols to condense, and annealed the top, and r²SCAN+rVV10 then chose among several forms. This is one patch of 1.5 nm² of one glass, whose sites differ from each other and from other patches'. It has strained small rings, and hollows about 5 Å deep. Its two silanols are a vicinal pair, with no hydrogen bond. One top Si is strongly flattened, and may be unusually reactive. A search found a rearranged form of the unmodified surface that r²SCAN+rVV10 puts 2.41 eV a cell lower, which wasn't used. Its lattice is r²SCAN+rVV10's, from our DFT code. Its free atoms were relaxed in r²SCAN in VASP, to a largest force of 0.04 eV/Å.", "threshold_in_r²SCAN": {"eV": 7.05, "between_eV": [7.006, 7.391], "found": "where the spare energy vanishes, by interpolation", "the_H_leaves_just_above_it_as": "H", "ratio_to_the_frozen_removal_energy": 1.32, "note": "After a kick of 7.006 eV, H comes clear, but too slowly along the normal to get away. It then still has 1.3 eV of sideways motion, and wasn't followed further, so it might bounce off, and a kick under this threshold remove it in the end."}, "the_kicked_atoms": {"about": "In r²SCAN, before the kick. Bonds are judged by distance, up to 1.25 times the covalent radii's sum, but none is counted between a compound's cations, and only one for an H on a non-metal. Bader's charges scatter by about 0.1 e between like atoms.", "kicked_mass_Da": 1.0, "depth_of_the_H_under_the_highest_atom_Å": 0.0, "bonds_to_the_rest_Å": {"H–O": [0.96]}, "Bader_charges_e": {"the_kicked_H": 0.65, "mean_of_the_atoms_that_hold_it": {"O": -1.44}}, "the_slab's_gap_on_these_k_points_eV": 5.82}, "frozen_removal_energy": {"about": "The energy to take the kicked atoms far away with every atom frozen, theirs and the slab's, as single points on the r²SCAN structure. The slab and the free atoms are each neutral, and each the lowest that a few starting spins led to. The other methods start from r²SCAN's electronic states, and only rVV10 has long-range dispersion. Nothing relaxes, so it's more than a desorption energy.", "eV": {"r²SCAN": 5.36, "r²SCAN+rVV10": 5.37, "PBEsol": 5.62, "RPBE": 5.17, "HSE06": 5.39}, "the_methods": "agree that it costs energy", "spread_eV": 0.45, "spread_%_of_r²SCAN's": 8.3, "moments_in_r²SCAN_μB": {"free H": 1, "the slab that is left": 1.0}}, "trials_in_r²SCAN": [{"kick_eV": 7.006, "outcome": "H comes clear, but would fall back", "after_fs": 31, "steps_calculated": 77, "highest_rise_Å": 2.27, "kinetic_energy_along_the_normal_eV": 0.0, "binding_that_remains_eV": 0.01, "spare_eV": -0.03, "gained_by_changes_of_spin_state_eV": 0.02, "drift_of_the_total_energy_%_of_the_kick": 0.3}, {"kick_eV": 7.391, "outcome": "H leaves", "after_fs": 18, "steps_calculated": 52, "highest_rise_Å": 2.81, "kinetic_energy_along_the_normal_eV": 0.31, "binding_that_remains_eV": 0.02, "spare_eV": 0.27, "gained_by_changes_of_spin_state_eV": 0.03, "drift_of_the_total_energy_%_of_the_kick": 0.3}, {"kick_eV": 7.797, "outcome": "H leaves", "after_fs": 15, "steps_calculated": 49, "highest_rise_Å": 3.02, "kinetic_energy_along_the_normal_eV": 0.83, "binding_that_remains_eV": 0.01, "spare_eV": 0.8, "gained_by_changes_of_spin_state_eV": 0.01, "drift_of_the_total_energy_%_of_the_kick": 0.2}], "the_slowest_flight_that_left": {"about": "In r²SCAN, after the kick of 7.391 eV. The rise, the kinetic energy and the pull are along the normal, for the centre of mass of the kicked atoms with any ligands that hung on them, less any that have broken away. Their moment is that within the PAW spheres, which hold only part of it.", "columns": ["fs", "rise_Å", "kinetic_energy_eV", "the_cell's_potential_energy_eV", "pull_back_eV_per_Å", "moment_μB"], "rows": [[1.45, 0.54, 6.64, 0.68, 3.31, 0.0], [3.06, 1.06, 4.26, 2.56, 5.24, 0.0], [5.01, 1.52, 1.93, 4.17, 4.61, 0.0], [8.22, 2.0, 0.71, 4.99, 1.54, 0.31], [13.77, 2.51, 0.33, 5.4, 0.17, 0.37]], "hardest_pull_eV_per_Å": 5.24, "at_a_rise_of_Å": 1.06, "as_H_comes_clear": {"angle_from_the_normal_deg": 66, "kinetic_energy_of_its_sideways_motion_eV": 1.5, "kinetic_energy_of_the_slab_eV": 0.14, "largest_move_of_an_atom_of_the_slab_Å": 0.2}}, "least_energy_of_a_particle_that_could_give_the_kick": {"about": "By the kinematics of one elastic head-on collision, from the r²SCAN threshold. They hold only for one direct hit from behind the atom, as by an electron that has crossed a thin foil, and aren't thresholds for a plasma's ions.", "an_ion_eV": {"He": 11.0, "Ne": 38.9, "Ar": 73.4, "Kr": 150.0, "Xe": 233.0}, "an_electron_keV": 3.23}, "tests_of_the_method": {"The frozen removal energy in r²SCAN on a shifted 2×2 mesh": {"eV": 5.36, "difference_eV": 0.0, "difference_%": 0.0}}, "structure": {"about": "In Å, with atoms counted from 0.", "cell": [[12.048, 0.0, 0.0], [-0.184, 12.041, 0.0], [0.0, 0.0, 24.0]], "symbols": ["O", "Si", "Si", "Si", "O", "Si", "O", "O", "O", "O", "O", "O", "O", "O", "O", "O", "Si", "Si", "Si", "Si", "Si", "Si", "O", "Si", "O", "O", "O", "O", "O", "O", "O", "O", "O", "Si", "O", "O", "Si", "O", "O", "O", "Si", "O", "Si", "O", "Si", "Si", "Si", "Si", "O", "O", "O", "Si", "O", "O", "O", "O", "Si", "O", "O", "O", "O", "Si", "O", "O", "O", "O", "Si", "O", "Si", "O", "Si", "Si", "O", "Si", "Si", "O", "O", "O", "Si", "O", "H", "H", "O", "O", "H", "H", "H", "H", "O", "O", "O", "H", "O", "O", "H"], "positions": [[8.161, 3.645, 3.092], [6.606, 3.958, 3.436], [6.571, 8.685, 3.449], [0.771, 0.764, 3.654], [7.192, 10.182, 3.744], [9.444, 3.98, 4.027], [5.076, 8.57, 4.086], [7.549, 7.546, 4.092], [5.941, 2.668, 4.148], [2.237, 0.405, 4.21], [6.488, 5.182, 4.481], [9.145, 0.083, 4.704], [11.695, 0.874, 4.784], [9.067, 5.368, 4.81], [3.884, 10.753, 4.875], [9.703, 2.679, 4.951], [7.654, 6.183, 4.968], [7.948, 10.878, 5.0], [10.2, 1.178, 5.301], [4.285, 9.267, 5.312], [2.981, 4.301, 5.353], [3.326, 0.06, 5.346], [8.806, 9.659, 5.647], [5.341, 2.506, 5.635], [4.478, 1.148, 5.645], [3.06, 5.893, 5.522], [2.968, 8.441, 5.835], [4.342, 3.707, 6.0], [1.757, 3.649, 6.219], [6.863, 11.426, 6.101], [7.392, 6.408, 6.554], [5.329, 9.28, 6.562], [2.308, 11.819, 6.685], [2.854, 7.044, 6.61], [6.588, 2.622, 6.659], [10.45, 1.071, 6.872], [9.116, 9.522, 7.279], [4.089, 7.128, 7.671], [10.532, 10.149, 7.746], [11.816, 3.142, 7.883], [1.375, 3.319, 7.774], [9.009, 7.994, 7.792], [7.067, 11.617, 7.687], [9.166, 3.236, 7.557], [5.045, 8.425, 7.962], [7.733, 7.007, 8.02], [10.457, 2.289, 7.931], [7.727, 2.515, 7.776], [1.404, 6.793, 7.298], [8.104, 0.935, 7.893], [7.963, 10.34, 8.087], [2.034, 0.289, 8.167], [2.101, 1.929, 8.23], [0.317, 11.904, 8.504], [6.448, 7.872, 8.533], [1.773, 4.62, 8.701], [11.339, 10.755, 9.027], [5.798, 11.903, 8.666], [4.309, 9.39, 9.022], [8.058, 5.908, 9.166], [2.822, 11.631, 9.267], [1.202, 6.161, 8.787], [7.209, 2.984, 9.207], [0.224, 9.561, 9.601], [10.215, 1.587, 9.348], [10.255, 11.327, 10.155], [3.605, 10.432, 10.044], [11.74, 6.1, 9.388], [6.26, 0.069, 10.301], [9.785, 6.133, 11.136], [9.326, 0.519, 10.241], [8.237, 5.697, 10.788], [2.472, 9.554, 10.896], [7.519, 2.656, 10.77], [1.196, 8.574, 10.453], [4.85, 11.165, 10.889], [6.248, 1.572, 10.998], [8.811, 1.755, 11.247], [11.397, 6.34, 10.986], [0.082, 7.775, 11.399], [5.891, 4.253, 2.189], [6.495, 8.504, 2.0], [0.771, 2.226, 2.933], [0.269, 11.59, 2.618], [10.634, 4.226, 3.212], [2.94, 4.14, 3.884], [1.397, 2.37, 2.221], [11.44, 11.547, 2.236], [1.932, 7.304, 9.713], [7.694, 11.702, 10.358], [7.216, 6.64, 11.615], [7.21, 7.588, 11.452], [7.819, 4.178, 11.303], [0.095, 5.248, 11.926], [11.74, 4.381, 12.035]], "held_atoms": [0, 1, 2, 3, 4, 5, 6, 7, 8, 9, 10, 11, 12, 13, 14, 15, 16, 17, 18, 19, 21, 22, 26, 29, 31, 32, 80, 81, 82, 83, 84, 85, 86, 87], "kicked_atoms": [94], "direction_of_the_kick": [0, 0, 1], "moves_of_over_0.2_Å_by_the_end_of_the_trial_at_7.391_eV": {"O 93": [-0.05, -0.12, 0.16], "H 94": [0.72, 2.39, 2.81]}}, "run_times": ["r²SCAN relaxation in VASP (95 atoms): 670 s on 16 vCPUs (AMD EPYC).", "single point in VASP (r²SCAN), 7 runs (94 to 95 atoms): 152 to 447 s each on 16 vCPUs (AMD EPYC, Intel Xeon).", "single points of a free atom or molecule in VASP, in several spin states (r²SCAN) (1 atoms): 19 s on 16 vCPUs (Intel Xeon).", "a leg of a r²SCAN trajectory in VASP, 4 runs (95 atoms): 1,852 to 4,582 s each on 16 vCPUs (AMD EPYC).", "single points in VASP (r²SCAN, r²SCAN+rVV10, PBEsol, RPBE), 2 runs (94 to 95 atoms): 198 to 361 s each on 16 vCPUs (AMD EPYC).", "single points of a free atom or molecule in VASP, in several spin states (r²SCAN, r²SCAN+rVV10, PBEsol, RPBE) (1 atoms): 44 s on 16 vCPUs (Intel Xeon).", "r²SCAN single point in VASP, with Bader's charges by critic2 (95 atoms): 129 s on 16 vCPUs (AMD EPYC).", "single points in VASP (r²SCAN, HSE06), 2 runs (94 to 95 atoms): 364 to 856 s each on 16 vCPUs (AMD EPYC).", "single points of a free atom or molecule in VASP, in several spin states (r²SCAN, HSE06) (1 atoms): 64 s on 16 vCPUs (AMD EPYC)."]}